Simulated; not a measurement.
{"formula": "Zr3Ni2", "space_group": "P4/mbm", "property": "plasma frequency and Fermi velocity", "method": {"name": "r²SCAN", "program": "The DFT code and BoltzTraP2 26.3.1", "known_error": "In our tests on 28 metals, its plasma frequencies missed the measured ones by 13% in the median and were mostly too high, most of all in the magnets Fe and FeSn, at 1.7 and 2.6 times the measured."}, "notes": ["BoltzTraP2 interpolated the bands from 756 irreducible k-points. The sums over the Fermi surface are at 300 K, without spin–orbit coupling. The plasma frequency is Drude's, unscreened. All electrons are taken to have one mean free path λ, which isn't calculated. Correlations that make electrons heavier are left out."], "values": {"plasma_frequency_eV": 2.92, "rms_fermi_velocity_1e5_m_per_s": 2.45, "resistivity_times_mean_free_path_1e-16_ohm_m2": 15.0, "lowest_plasma_frequency_eV": 2.26, "highest_plasma_frequency_eV": 3.91, "resistivity_times_mean_free_path_along_best_axis_1e-16_ohm_m2": 8.34, "resistivity_times_mean_free_path_along_worst_axis_1e-16_ohm_m2": 25.0}, "structure": {"cell": {"a": 7.334, "c": 3.301}, "sites": [["Zr", "2a", 0, 0, 0], ["Zr", "4h", 0.1661, 0.6661, 0.5], ["Ni", "4g", 0.3762, 0.8762, 0]], "relaxed_in": "r²SCAN", "starting_structure": "a calculated one from the Open Quantum Materials Database"}, "ground_state": {"method": "r²SCAN", "program": "dft", "energy_above_hull_meV_per_atom": 57, "magnetic_order": "none"}, "notes_on_the_results": {"notes": ["The plasma frequency is 2.26 eV in the ab plane and 3.91 along c, with a root mean square of 2.92. On their own k-mesh, these sums have 0.96 states per eV and atom at the Fermi level.", "The resistivity times λ is 25.0 × 10⁻¹⁶ Ω m² in the ab plane and 8.34 along c, with a harmonic mean of 15.0."]}, "run_times": {"this_property": ["r²SCAN single point with band energies (10 atoms, 252 k-points, bands at 54 k-points): 20 s on 4 vCPUs (AMD EPYC).", "r²SCAN single point with band energies, 6 runs (10 atoms, 252 k-points): from 10 s (bands at 130 k-points) to 23 s (bands at 756 k-points) on 16 vCPUs (AMD EPYC), summing to 89 s.", "BoltzTraP2, band interpolation and Boltzmann transport, 4 runs (10 atoms): from 3 s (11 bands, 130 irreducible k-points) to 7 s (12 bands, 756 irreducible k-points) on 4 vCPUs (AMD EPYC), summing to 18 s.", "Together these used 26 vCPU-minutes."]}}